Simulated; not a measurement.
{"formula": "ErRuGa3", "space_group": "Pm-3m", "property": "orbital make-up of the electronic states", "method": {"name": "r²SCAN, with Löwdin's projections of the states", "program": "our DFT code", "known_error": "In our tests on 61 crystals, our DFT code and VASP agreed within 0.05 eV on a centre and 1 point on a share nine times in ten, but another choice of orbitals often changes a share by 10 to 60% of itself, and typically moves a centre by 0.1 eV, or by 0.3 for an early metal's d and 0.7 for a metal's p."}, "notes": ["Our DFT code projects the states on free atoms' orbitals, made orthogonal by Löwdin's method, and our own script averages over energy, so counts and shares are approximate.", "A shell's centre is the mean energy of the middle 80% of its filled states, over all its element's atoms, and its marks are the means around their 10% and 90% points. Its count includes its share of the bonds, so a formally empty shell has one too.", "Energies are from the Fermi level, and states are counted down to −12 eV, or −17 for Er 5d, Ga 4s and Ga 4p. A shell may have gaps between its marks, so its centre is a mean and needn't be a level. Weight in a distant band can pull a mark far out, and the centre too.", "Densities of states are of both spins, and are converged to about 5%, except beside narrow peaks and in dips. Those at the Fermi level are averaged over about 0.1 eV, so beside a steep edge they take in its tail.", "The rest of the states lies in shells that aren't named, such as most elements' outer s, or in no orbital, as between the atoms. Most metals' empty p shells aren't projected on, so their neighbours' counts and shares take in part of that weight.", "The d shell of Er is wide enough to take in part of the neighbours' states, so its weight in the filled states and at the Fermi level can be too high.", "The remaining notes are on the crystal's structure and ground state.", "Er is calculated as trivalent, with its 4f electrons held in the core, so their moment and levels are left out. Its PAW file is pslibrary's, regenerated with an added f projector that was set by agreement with VASP."], "structure": {"cell": {"a": 6.345}, "sites": [["Er", "3c", 0, 0.5, 0.5], ["Ru", "3d", 0.5, 0, 0], ["Ga", "1b", 0.5, 0.5, 0.5], ["Ga", "8g", 0.2113, 0.2113, 0.2113]], "relaxed_in": "r²SCAN", "starting_structure": "a calculated one from the Materials Project"}, "values": {"filled_shells": {"Er 5d": {"electrons_per_atom": 2.3, "centre_eV": -2.81, "lower_mark_eV": -7.0, "upper_mark_eV": -0.5}, "Ru 4d": {"electrons_per_atom": 7.4, "centre_eV": -2.15, "lower_mark_eV": -4.5, "upper_mark_eV": -0.8}, "Ga 4s": {"electrons_per_atom": 1.0, "centre_eV": -6.71, "lower_mark_eV": -9.5, "upper_mark_eV": -2.8}, "Ga 4p": {"electrons_per_atom": 2.0, "centre_eV": -3.32, "lower_mark_eV": -7.7, "upper_mark_eV": -0.8}}, "states_at_the_fermi_level_per_eV_per_atom": 0.31, "mean_states_per_eV_per_atom_in_ranges_from_the_fermi_level": {"−1.5 to 0 eV": 0.63, "−0.3 to 0 eV": 0.48, "0 to 0.3 eV": 0.26, "0 to 1.5 eV": 0.34}, "shares_at_the_fermi_level_percent": {"Ru 4d": 37, "Ga 4p": 33, "Er 5d": 20, "Ga 4s": 7, "the rest": 3}, "states_at_the_fermi_level_per_eV_per_atom_of_its_element": {"Er 5d": 0.31, "Ru 4d": 0.57, "Ga 4s": 0.035, "Ga 4p": 0.17}}, "ground_state": {"method": "r²SCAN", "program": "our DFT code", "energy_above_hull_meV_per_atom": 0, "magnetic_order_without_4f_moments": "none"}, "notes_on_the_results": {"notes": ["Within 1.5 eV of the Fermi level the density of states, per eV and atom and averaged over about 0.1 eV, is highest (1.05) at the lower end of that range. Within 1.5 eV of the Fermi level it is lowest (0.24) at +0.90 eV."]}, "run_times": {"this_property": ["Our DFT code, r²SCAN single point with density of states (15 atoms, 6×6×6 k-mesh, 11×11×11 k-mesh for the density of states): 17 s on 16 vCPUs (AMD EPYC)."]}}